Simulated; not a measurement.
{"series": "Core levels after adsorption of AcOH on the bare (100) faces of group IV", "what_changes": "the crystal", "about": "These values are gathered from the members' own records, and the series may have further members that aren't given here. A pair of members is compared in the methods that have both. The methods disagree on it if two put it in opposite orders, each by more than any stated margin, and it's otherwise too close to tell if one is within that margin. Signs are counted likewise. A percentage is null where the mean size is within the margin. Agreement between methods doesn't show that they're right.", "quantities": [{"quantity": "O 1s binding energy from the clean face's vacuum level, in eV", "methods_and_checks": ["Plane-wave PAW DFT in VASP 6.6.1, as the difference of total energies with and without a core hole, corrected on a surface for the hole's periodic images. Each functional takes the same structure, which r²SCAN+rVV10 in our DFT code relaxed, mostly from a learned potential's proposal. Each element's binding energies are tied to one measured line, so the functionals' agreement on their size shows little, and it's their changes between members that test them. The runs have a frozen core, and on our test molecules r²SCAN's 2p shifts of Al, Si, P and S were on average 6 to 7% larger than all-electron PySCF's, by up to 0.6 eV, and some metals' were off by as large a share or more. A small shift whose initial- and final-state parts nearly cancel can be off by a larger one. A member with unlike atoms of an element gives the sort that its note names. Unless the quantity names an element, that atom can be of another element from one member to the next, as the one that binds comes first. Outside metals each face has its own zero, its vacuum level, so a change of binding energy between faces includes that of their potentials, and spectra wouldn't show it as it stands. Members can differ in their site and coverage, and their own records have the known errors."], "members": [{"member": "bare diamond(100), with symmetric dimers (2×1)", "note": "1s of O in AcOH, bonded to C, and to C of the surface; its own record has a doubt", "r²SCAN": 537.21, "HSE06": 537.22, "PBEsol": 537.33}, {"member": "bare Si(100), with buckled dimers (p(2×2))", "note": "1s of O in AcOH, bonded to C, and to Si of the surface", "r²SCAN": 536.12, "HSE06": 536.04, "PBEsol": 536.22}, {"member": "bare Si₀.₅Ge₀.₅(100), with buckled dimers (p(2×2))", "note": "1s of O in AcOH, bonded to C, and to Si of the surface; its own record has a doubt. Its energy was slow to settle, probably as electrons drifted into a level that the hole pulls down, so every functional's value may include some or all of that transfer.", "HSE06": 538.73, "PBEsol": 538.63}, {"member": "bare Ge(100), with buckled dimers (p(2×2))", "note": "1s of O in AcOH, bonded to C, and to Ge of the surface; its own record has a doubt. Its energy was slow to settle, probably as electrons drifted into a level that the hole pulls down, so every functional's value may include some or all of that transfer. Its values, but for PBEsol's, are from a second start, which stops sooner, with less transfer of electrons, and where a transfer is real the first may be the better.", "HSE06": 538.08, "PBEsol": 538.05}]}, {"quantity": "shift from free AcOH's O bonded to C, in eV", "methods_and_checks": ["Plane-wave PAW DFT in VASP 6.6.1, as the difference of total energies with and without a core hole, corrected on a surface for the hole's periodic images. Each functional takes the same structure, which r²SCAN+rVV10 in our DFT code relaxed, mostly from a learned potential's proposal. Each element's binding energies are tied to one measured line, so the functionals' agreement on their size shows little, and it's their changes between members that test them. The runs have a frozen core, and on our test molecules r²SCAN's 2p shifts of Al, Si, P and S were on average 6 to 7% larger than all-electron PySCF's, by up to 0.6 eV, and some metals' were off by as large a share or more. A small shift whose initial- and final-state parts nearly cancel can be off by a larger one. A member with unlike atoms of an element gives the sort that its note names. Unless the quantity names an element, that atom can be of another element from one member to the next, as the one that binds comes first. Outside metals each face has its own zero, its vacuum level, so a change of binding energy between faces includes that of their potentials, and spectra wouldn't show it as it stands. Members can differ in their site and coverage, and their own records have the known errors."], "members": [{"member": "bare diamond(100), with symmetric dimers (2×1)", "note": "1s of O in AcOH, bonded to C, and to C of the surface; counted from free AcOH's O bonded to C; its own record has a doubt", "HSE06": -0.97, "PBEsol": -0.93}, {"member": "bare Si(100), with buckled dimers (p(2×2))", "note": "1s of O in AcOH, bonded to C, and to Si of the surface; counted from free AcOH's O bonded to C", "HSE06": -2.16, "PBEsol": -2.04}, {"member": "bare Si₀.₅Ge₀.₅(100), with buckled dimers (p(2×2))", "note": "1s of O in AcOH, bonded to C, and to Si of the surface; counted from free AcOH's O bonded to C; its own record has a doubt. Its energy was slow to settle, probably as electrons drifted into a level that the hole pulls down, so every functional's value may include some or all of that transfer.", "PBEsol": 0.37}, {"member": "bare Ge(100), with buckled dimers (p(2×2))", "note": "1s of O in AcOH, bonded to C, and to Ge of the surface; counted from free AcOH's O bonded to C; its own record has a doubt. Its energy was slow to settle, probably as electrons drifted into a level that the hole pulls down, so every functional's value may include some or all of that transfer. Its values, but for PBEsol's, are from a second start, which stops sooner, with less transfer of electrons, and where a transfer is real the first may be the better.", "HSE06": -0.11}]}, {"quantity": "C 1s binding energy from the clean face's vacuum level, in eV", "methods_and_checks": ["Plane-wave PAW DFT in VASP 6.6.1, as the difference of total energies with and without a core hole, corrected on a surface for the hole's periodic images. Each functional takes the same structure, which r²SCAN+rVV10 in our DFT code relaxed, mostly from a learned potential's proposal. Each element's binding energies are tied to one measured line, so the functionals' agreement on their size shows little, and it's their changes between members that test them. The runs have a frozen core, and on our test molecules r²SCAN's 2p shifts of Al, Si, P and S were on average 6 to 7% larger than all-electron PySCF's, by up to 0.6 eV, and some metals' were off by as large a share or more. A small shift whose initial- and final-state parts nearly cancel can be off by a larger one. A member with unlike atoms of an element gives the sort that its note names. Unless the quantity names an element, that atom can be of another element from one member to the next, as the one that binds comes first. Outside metals each face has its own zero, its vacuum level, so a change of binding energy between faces includes that of their potentials, and spectra wouldn't show it as it stands. Members can differ in their site and coverage, and their own records have the known errors."], "members": [{"member": "bare diamond(100), with symmetric dimers (2×1)", "note": "1s of C in AcOH, bonded to 2 O and C, and to C of the surface; its own record has a doubt", "r²SCAN": 293.02, "HSE06": 293.13, "PBEsol": 293.02}, {"member": "bare Si(100), with buckled dimers (p(2×2))", "note": "1s of C in AcOH, bonded to 2 O and C, and to Si of the surface", "r²SCAN": 291.69, "HSE06": 291.72, "PBEsol": 291.73}, {"member": "bare Si₀.₅Ge₀.₅(100), with buckled dimers (p(2×2))", "note": "1s of C in AcOH, bonded to 2 O and C; its own record has a doubt. Its energy was slow to settle, probably as electrons drifted into a level that the hole pulls down, so every functional's value may include some or all of that transfer.", "r²SCAN": 293.5, "HSE06": 293.89, "PBEsol": 293.2}, {"member": "bare Ge(100), with buckled dimers (p(2×2))", "note": "1s of C in AcOH, bonded to 2 O and C; its own record has a doubt. Its energy was slow to settle, probably as electrons drifted into a level that the hole pulls down, so every functional's value may include some or all of that transfer.", "r²SCAN": 293.36, "HSE06": 293.72, "PBEsol": 293.14}], "agreement": {"margin": 0.1, "all methods": {"on_each_member's_sign": {"agree": 4, "disagree": 0}, "on_each_pair's_order": {"agree": 5, "disagree": 0, "too_close_to_tell": 1}}, "HSE06 against r²SCAN": {"on_each_member's_sign": {"agree": 4, "disagree": 0}, "on_each_pair's_order": {"agree": 6, "disagree": 0}, "mean_difference": 0.223, "mean_absolute_difference_as_percent_of_the_mean_size": 0.1, "mean_absolute_difference_in_changes_between_members_as_percent_of_their_mean_size": 23.1}, "PBEsol against r²SCAN": {"on_each_member's_sign": {"agree": 4, "disagree": 0}, "on_each_pair's_order": {"agree": 5, "disagree": 0, "too_close_to_tell": 1}, "mean_difference": -0.12, "mean_absolute_difference_as_percent_of_the_mean_size": 0.0, "mean_absolute_difference_in_changes_between_members_as_percent_of_their_mean_size": 21.5}}}, {"quantity": "shift from free AcOH's C bonded to 2 O and C, in eV", "methods_and_checks": ["Plane-wave PAW DFT in VASP 6.6.1, as the difference of total energies with and without a core hole, corrected on a surface for the hole's periodic images. Each functional takes the same structure, which r²SCAN+rVV10 in our DFT code relaxed, mostly from a learned potential's proposal. Each element's binding energies are tied to one measured line, so the functionals' agreement on their size shows little, and it's their changes between members that test them. The runs have a frozen core, and on our test molecules r²SCAN's 2p shifts of Al, Si, P and S were on average 6 to 7% larger than all-electron PySCF's, by up to 0.6 eV, and some metals' were off by as large a share or more. A small shift whose initial- and final-state parts nearly cancel can be off by a larger one. A member with unlike atoms of an element gives the sort that its note names. Unless the quantity names an element, that atom can be of another element from one member to the next, as the one that binds comes first. Outside metals each face has its own zero, its vacuum level, so a change of binding energy between faces includes that of their potentials, and spectra wouldn't show it as it stands. Members can differ in their site and coverage, and their own records have the known errors."], "members": [{"member": "bare diamond(100), with symmetric dimers (2×1)", "note": "1s of C in AcOH, bonded to 2 O and C, and to C of the surface; counted from free AcOH's C bonded to 2 O and C; its own record has a doubt", "r²SCAN": -2.24, "HSE06": -2.35, "PBEsol": -2.14}, {"member": "bare Si(100), with buckled dimers (p(2×2))", "note": "1s of C in AcOH, bonded to 2 O and C, and to Si of the surface; counted from free AcOH's C bonded to 2 O and C", "r²SCAN": -3.57, "HSE06": -3.75, "PBEsol": -3.43}, {"member": "bare Si₀.₅Ge₀.₅(100), with buckled dimers (p(2×2))", "note": "1s of C in AcOH, bonded to 2 O and C; counted from free AcOH's C bonded to 2 O and C; its own record has a doubt. Its energy was slow to settle, probably as electrons drifted into a level that the hole pulls down, so every functional's value may include some or all of that transfer.", "r²SCAN": -1.75, "HSE06": -1.59, "PBEsol": -1.97}, {"member": "bare Ge(100), with buckled dimers (p(2×2))", "note": "1s of C in AcOH, bonded to 2 O and C; counted from free AcOH's C bonded to 2 O and C; its own record has a doubt. Its energy was slow to settle, probably as electrons drifted into a level that the hole pulls down, so every functional's value may include some or all of that transfer.", "r²SCAN": -1.9, "HSE06": -1.75, "PBEsol": -2.03}], "agreement": {"margin": 0.1, "all methods": {"on_each_member's_sign": {"agree": 4, "disagree": 0}, "on_each_pair's_order": {"agree": 5, "disagree": 0, "too_close_to_tell": 1}}, "HSE06 against r²SCAN": {"on_each_member's_sign": {"agree": 4, "disagree": 0}, "on_each_pair's_order": {"agree": 6, "disagree": 0}, "mean_difference": 0.005, "mean_absolute_difference_as_percent_of_the_mean_size": 6.3, "mean_absolute_difference_in_changes_between_members_as_percent_of_their_mean_size": 22.1}, "PBEsol against r²SCAN": {"on_each_member's_sign": {"agree": 4, "disagree": 0}, "on_each_pair's_order": {"agree": 5, "disagree": 0, "too_close_to_tell": 1}, "mean_difference": -0.0275, "mean_absolute_difference_as_percent_of_the_mean_size": 6.2, "mean_absolute_difference_in_changes_between_members_as_percent_of_their_mean_size": 22.6}}}, {"quantity": "shift from free AcOH's O bonded to H and C, in eV", "methods_and_checks": ["Plane-wave PAW DFT in VASP 6.6.1, as the difference of total energies with and without a core hole, corrected on a surface for the hole's periodic images. Each functional takes the same structure, which r²SCAN+rVV10 in our DFT code relaxed, mostly from a learned potential's proposal. Each element's binding energies are tied to one measured line, so the functionals' agreement on their size shows little, and it's their changes between members that test them. The runs have a frozen core, and on our test molecules r²SCAN's 2p shifts of Al, Si, P and S were on average 6 to 7% larger than all-electron PySCF's, by up to 0.6 eV, and some metals' were off by as large a share or more. A small shift whose initial- and final-state parts nearly cancel can be off by a larger one. A member with unlike atoms of an element gives the sort that its note names. Unless the quantity names an element, that atom can be of another element from one member to the next, as the one that binds comes first. Outside metals each face has its own zero, its vacuum level, so a change of binding energy between faces includes that of their potentials, and spectra wouldn't show it as it stands. Members can differ in their site and coverage, and their own records have the known errors."], "members": [{"member": "bare diamond(100), with symmetric dimers (2×1)", "note": "1s of O in AcOH, bonded to H and C; counted from free AcOH's O bonded to H and C; its own record has a doubt", "r²SCAN": -2.45, "HSE06": -2.5, "PBEsol": -2.44}, {"member": "bare Si(100), with buckled dimers (p(2×2))", "note": "1s of O in AcOH, bonded to H and C; counted from free AcOH's O bonded to H and C", "r²SCAN": -2.94, "HSE06": -3.03, "PBEsol": -2.94}, {"member": "bare Si₀.₅Ge₀.₅(100), with buckled dimers (p(2×2))", "note": "1s of O in AcOH, bonded to H and C; counted from free AcOH's O bonded to H and C; its own record has a doubt. Its energy was slow to settle, probably as electrons drifted into a level that the hole pulls down, so every functional's value may include some or all of that transfer.", "HSE06": -1.13, "PBEsol": -1.29}, {"member": "bare Ge(100), with buckled dimers (p(2×2))", "note": "1s of O in AcOH, bonded to H and C; counted from free AcOH's O bonded to H and C; its own record has a doubt. Its energy was slow to settle, probably as electrons drifted into a level that the hole pulls down, so every functional's value may include some or all of that transfer.", "r²SCAN": -1.24, "HSE06": -1.24, "PBEsol": -1.33}]}, {"quantity": "shift from free AcOH's C bonded to 3 H and C, in eV", "methods_and_checks": ["Plane-wave PAW DFT in VASP 6.6.1, as the difference of total energies with and without a core hole, corrected on a surface for the hole's periodic images. Each functional takes the same structure, which r²SCAN+rVV10 in our DFT code relaxed, mostly from a learned potential's proposal. Each element's binding energies are tied to one measured line, so the functionals' agreement on their size shows little, and it's their changes between members that test them. The runs have a frozen core, and on our test molecules r²SCAN's 2p shifts of Al, Si, P and S were on average 6 to 7% larger than all-electron PySCF's, by up to 0.6 eV, and some metals' were off by as large a share or more. A small shift whose initial- and final-state parts nearly cancel can be off by a larger one. A member with unlike atoms of an element gives the sort that its note names. Unless the quantity names an element, that atom can be of another element from one member to the next, as the one that binds comes first. Outside metals each face has its own zero, its vacuum level, so a change of binding energy between faces includes that of their potentials, and spectra wouldn't show it as it stands. Members can differ in their site and coverage, and their own records have the known errors."], "members": [{"member": "bare diamond(100), with symmetric dimers (2×1)", "note": "1s of C in AcOH, bonded to 3 H and C; counted from free AcOH's C bonded to 3 H and C; its own record has a doubt", "r²SCAN": -1.82, "HSE06": -1.87, "PBEsol": -1.81}, {"member": "bare Si(100), with buckled dimers (p(2×2))", "note": "1s of C in AcOH, bonded to 3 H and C; counted from free AcOH's C bonded to 3 H and C", "r²SCAN": -2.13, "HSE06": -2.21, "PBEsol": -2.13}, {"member": "bare Si₀.₅Ge₀.₅(100), with buckled dimers (p(2×2))", "note": "1s of C in AcOH, bonded to 3 H and C; counted from free AcOH's C bonded to 3 H and C; its own record has a doubt. Its energy was slow to settle, probably as electrons drifted into a level that the hole pulls down, so every functional's value may include some or all of that transfer.", "HSE06": -0.19, "PBEsol": -0.35}, {"member": "bare Ge(100), with buckled dimers (p(2×2))", "note": "1s of C in AcOH, bonded to 3 H and C; counted from free AcOH's C bonded to 3 H and C; its own record has a doubt. Its energy was slow to settle, probably as electrons drifted into a level that the hole pulls down, so every functional's value may include some or all of that transfer.", "HSE06": -0.42, "PBEsol": -0.51}]}, {"quantity": "shift from the substrate's own line, of a surface atom that the species has changed, in eV", "methods_and_checks": ["Plane-wave PAW DFT in VASP 6.6.1, as the difference of total energies with and without a core hole, corrected on a surface for the hole's periodic images. Each functional takes the same structure, which r²SCAN+rVV10 in our DFT code relaxed, mostly from a learned potential's proposal. Each element's binding energies are tied to one measured line, so the functionals' agreement on their size shows little, and it's their changes between members that test them. The runs have a frozen core, and on our test molecules r²SCAN's 2p shifts of Al, Si, P and S were on average 6 to 7% larger than all-electron PySCF's, by up to 0.6 eV, and some metals' were off by as large a share or more. A small shift whose initial- and final-state parts nearly cancel can be off by a larger one. A member with unlike atoms of an element gives the sort that its note names. Unless the quantity names an element, that atom can be of another element from one member to the next, as the one that binds comes first. Outside metals each face has its own zero, its vacuum level, so a change of binding energy between faces includes that of their potentials, and spectra wouldn't show it as it stands. Members can differ in their site and coverage, and their own records have the known errors."], "members": [{"member": "bare diamond(100), with symmetric dimers (2×1)", "note": "1s of surface C bonded to 3 C, and to O of the species; its own record has a doubt", "r²SCAN": 0.6, "HSE06": 0.66, "PBEsol": 0.58}, {"member": "bare Si(100), with buckled dimers (p(2×2))", "note": "2p3/2 of surface Si bonded to 3 Si, and to O of the species", "r²SCAN": 0.41, "HSE06": 0.4, "PBEsol": 0.37}, {"member": "bare Si₀.₅Ge₀.₅(100), with buckled dimers (p(2×2))", "note": "2p3/2 of surface Si bonded to 2 Si and Ge, and to O of the species", "r²SCAN": 0.86, "HSE06": 0.89, "PBEsol": 0.79}, {"member": "bare Ge(100), with buckled dimers (p(2×2))", "note": "3d5/2 of surface Ge bonded to 3 Ge, and to O of the species", "r²SCAN": 0.52, "HSE06": 0.57, "PBEsol": 0.47}], "agreement": {"margin": 0.1, "all methods": {"on_each_member's_sign": {"agree": 4, "disagree": 0}, "on_each_pair's_order": {"agree": 4, "disagree": 0, "too_close_to_tell": 2}}, "HSE06 against r²SCAN": {"on_each_member's_sign": {"agree": 4, "disagree": 0}, "on_each_pair's_order": {"agree": 5, "disagree": 0, "too_close_to_tell": 1}, "mean_difference": 0.0325, "mean_absolute_difference_as_percent_of_the_mean_size": 6.3, "mean_absolute_difference_in_changes_between_members_as_percent_of_their_mean_size": 16.1}, "PBEsol against r²SCAN": {"on_each_member's_sign": {"agree": 4, "disagree": 0}, "on_each_pair's_order": {"agree": 4, "disagree": 0, "too_close_to_tell": 2}, "mean_difference": -0.045, "mean_absolute_difference_as_percent_of_the_mean_size": 7.5, "mean_absolute_difference_in_changes_between_members_as_percent_of_their_mean_size": 11.2}}}]}